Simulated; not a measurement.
{"formula": "Ba2Au2BiAs", "space_group": "P-6m2", "property": "optical response and colour of a metal", "method": {"name": "r²SCAN+rVV10", "program": "dft", "known_error": "In our tests on 21 metals, its reflectance near 633 nm missed the measured one by 4 percentage points in the median, but by 19 to 28 in copper, TiN and AuAl₂, and in an earlier test by 38 in VN."}, "notes": ["The spectrum is that of independent particles, without local fields or spin–orbit coupling. The free electrons' damping isn't calculated, but taken as 0.1 eV. The transitions between bands are smeared by 0.1 eV, and their lifetimes, which would smooth peaks and dips, are left out.", "A reflectance is a flat surface's at normal incidence, and the colour is that of its mirror reflection in daylight. They and ε are means over polarisations. The film is free-standing and has that mean ε, and the sunlight is AM1.5G. The sphere is far smaller than the wavelength, and a value for a range is a mean over photon energy.", "r²SCAN+rVV10 puts the filled d bands of Au too high, so any transitions from them begin too low, in a true metal by some tenths of an eV."], "caution": "Some of these results are doubtful; see the notes after them.", "values": {"unscreened_plasma_energy_of_free_electrons_eV": null, "polarisation_of_plasmon_and_onset": "none, as they are those of the mean ε", "lowest_plasmon_eV": null, "interband_onset_eV": null, "reflectance_percent": {"450 nm": 41, "550 nm": 49, "633 nm": 48, "650 nm": 48}, "permittivity_at_633_nm": {"ε1": 11, "ε2": 18}, "interband_ε2": {"0.5 eV": 2.1, "0.75 eV": 5.6, "1 eV": 13, "1.25 eV": 11, "1.5 eV": 9.5, "2 eV": 19, "3 eV": 11, "5 eV": 6.5}, "colour_CIELAB": {"L*": 74, "a*": -1, "b*": 6, "C*": 7}, "sunlight_absorbed_by_an_opaque_piece_percent": 57, "daylight_through_a_10_nm_film_percent": 27, "width_of_hyperbolic_range_eV": 0.08, "absorption_of_a_small_sphere_in_water_um2_per_um3": {"400 to 700 nm": 14, "700 to 1350 nm": 2.6}, "mean_interband_ε2_from_800_to_2500_nm": 8.6}, "structure": {"cell": {"a": 4.75, "c": 9.14}, "sites": [["Ba", "2g", 0, 0, 0.2364], ["Au", "1c", "1/3", "2/3", 0], ["Au", "1f", "2/3", "1/3", 0.5], ["Bi", "1d", "1/3", "2/3", 0.5], ["As", "1e", "2/3", "1/3", 0]], "relaxed_in": "r²SCAN+rVV10", "starting_structure": "a calculated one from the Open Quantum Materials Database"}, "ground_state": {"method": "r²SCAN+rVV10", "program": "dft", "energy_above_hull_meV_per_atom": 34, "magnetic_order": "none"}, "notes_on_the_results": {"notes": ["In this method it is a semimetal, whose few free carriers depend on how the Fermi level is smeared. Their plasma energy comes out about 1.0 eV (1.3 across c and 0.1 along c), which is too rough to count as a value, and the plasmon gets none either.", "Up to 8 eV, the mean ε₂ of the transitions between bands has local peaks of 12 at 1.1 eV and 19 at 2.1 eV. It is already over 1 at 0.3 eV, the lowest energy that is looked at, so no onset is given.", "At 633 nm, depending on the polarisation, it reflects 51% across c and 42% along c, a contrast of 9 points.", "The absorption of a small sphere of it in water has no strong, clear peak between 0.5 and 5 eV, but rises to 64 μm² per μm³ by 5 eV. The sphere's plasmon needs ε₁ near −3.5 and a small ε₂.", "From 0.3 eV, the lowest energy that is looked at, to 0.38 eV the crystal is hyperbolic: ε₁ is negative for one polarisation and positive for another, and in both larger in size than ε₂. The loss matters least at 0.32 eV, where ε is −25 + 16i across c and 9.7 + 0.40i along c. Its upper end is set by the negative ε₁, and just beyond it ε is −7.2 + 7.7i across c.", "The remaining notes are on the crystal's structure and ground state.", "The ground state's bands, in r²SCAN+rVV10, touch or overlap only slightly, and that functional can close a real gap.", "Spin–orbit coupling takes the ground state's density of states at the Fermi level from 0.06 to 0.10 per eV per atom."]}, "run_times": {"this_property": ["r²SCAN+rVV10 single point with independent-particle optics (6 atoms, 256 k-points, 103 bands, k·p interpolation between the k-points): 59 s on 4 vCPUs (AMD EPYC)."]}}